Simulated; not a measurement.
{"formula": "BaAl2(P2O7)2", "space_group": "P-1", "property": "point defect", "of": {"defect": "interstitial H"}, "method": {"name": "DD-RSH-CAM supercell at one k-point, with the atoms held where r²SCAN left them after a search in PBEsol, and corrected for its size", "program": "VASP 6.6.1, with our DFT code for the band gap and the permittivities, and pydefect 0.10.1 for the correction", "known_error": "Hydrogen's levels were 0.13 eV from measured ones on average in eight semiconductors, though in wide gaps it came out deep where a shallow state is also seen."}, "notes": ["Charges from +1 to −3 were calculated, in a supercell of 84 atoms whose images lie 9.6 Å apart. There, at one mean-value k-point, away from Γ, VASP relaxed 16 defect structures with PBEsol, and then, with r²SCAN, the best at each charge that the defect held. A relaxation stops, often at its first step in the second functional, once it is predicted to gain under 4 meV more in the first or 8 meV in the second, and that gain is counted. One that runs out of steps may have up to 50 meV left. The size correction (after Kumagai and Oba) uses a static permittivity of 5.5 to 7.7 by axis.", "VASP then ran DD-RSH-CAM on four of the defect's structures and on the perfect cell, with the atoms held. Those are the states that were stable in r²SCAN or might become so, and the hybrid hasn't tested any other charge. The valence-band top is the perfect cell's highest level, moved by r²SCAN's step from its k-point to the true top, and the gap of 10.3 eV is DD-RSH-CAM's by our DFT code. DD-RSH-CAM's share of exact exchange falls from 100% at short range to 40% at long range, which is the inverse of the crystal's electronic permittivity, and is half way between at 0.3 Å.", "A charge more negative than −1 would be unusual for this defect, and isn't counted. Its last electrons may be trapped on the host's atoms beside it.", "Only its likeliest places were calculated, so a lower one may have been missed. Only the nearest neighbours are listed, so longer bonds may be left out.", "In our tests on nine oxides of Zn, Cd or main-group metals, DD-RSH-CAM's gap was always wider than the measured one, by 0.7 eV on average. So this gap may be too wide, and levels may lie nearer one edge or both than is given.", "The remaining notes are on the crystal's structure and ground state.", "The gap in r²SCAN is typically 20 to 30% too narrow, by our tests."], "caution": "Some of these results are doubtful; see the notes after them.", "values": {"host_band_gap_eV": 10.28, "stable_charges": [1, -1], "further_charges_may_be_stable": true, "transition_levels": [{"charges": "+1/-1", "above_valence_band_eV": 6.34, "below_conduction_band_eV": 3.94}]}, "structure": {"cell": {"a": 6.041, "b": 6.088, "c": 7.778, "alpha": 96.59, "beta": 102.3, "gamma": 104.67}, "sites": [["Ba", "1a", 0, 0, 0], ["Al", "2i", 0.3775, 0.6907, 0.2293], ["P", "2i", 0.1808, 0.4648, 0.8073], ["P", "2i", 0.4881, 0.2444, 0.3372], ["O", "2i", 0.0747, 0.6762, 0.2627], ["O", "2i", 0.2259, 0.6382, 0.9772], ["O", "2i", 0.2464, 0.6144, 0.6593], ["O", "2i", 0.3238, 0.3692, 0.2371], ["O", "2i", 0.3328, 0.3001, 0.8288], ["O", "2i", 0.4293, 0.0077, 0.2225], ["O", "2i", 0.4789, 0.2409, 0.5271]], "relaxed_in": "r²SCAN", "starting_structure": "a guess, made by putting other elements into another crystal's structure, and relaxing or resizing it with learned potentials"}, "ground_state": {"method": "r²SCAN", "program": "our DFT code", "energy_above_hull_meV_per_atom": 0, "magnetic_order": "none"}, "notes_on_the_results": {"notes": ["As the Fermi level rises through the gap, the defect's charge seems to go from +1 to −1, then −2. (+1/−1) lies 6.34 eV above the valence-band top and 3.94 eV below the conduction-band bottom. It takes more than one electron at once (negative U), and there the charge 0 lies 1.71 eV higher. (−1/−2) isn't settled, and came out 10.10 eV above the valence-band top and 0.18 eV below the conduction-band bottom.", "Counting from the valence-band top, the study from r²SCAN's energies, in HSE06's gap of 7.5 eV, has (+1/−1) at 4.24 eV. That puts (+1/−1) 3.24 eV below HSE06's conduction-band bottom.", "At a charge of +1, it has 1 O at 1.01 Å. At a charge of −1, it has 1 P at 1.41 Å, and one P atom has moved 0.8 Å towards it. At a charge of −2, with one unpaired electron and 69% of the atoms' spin on two Ba, it has 1 P at 1.40 Å, and one P atom has moved 0.9 Å towards it.", "At a charge of −2, DD-RSH-CAM leaves a force of 1.4 eV/Å, net of any in the perfect cell, on an atom, so that state might gain up to some tenths of an eV by relaxing.", "That near the conduction-band bottom, and at so high a charge, (−1/−2) may not lie in the gap at all, given the error of the correction for the cell's size."]}, "run_times": {"this_property": ["Our DFT code, r²SCAN DFPT permittivity and Born charges with their ground state (21 atoms, 45 k-points, further k-points of its own for the field's response): 25 s on 16 vCPUs (Intel Xeon).", "Our DFT code, RPA@r²SCAN dielectric matrix at one q-point with its ground state (21 atoms, 4 k-points, 1,110 empty bands, 150 eV screening cutoff): 33 s on 16 vCPUs (AMD EPYC).", "Our DFT code, DD-RSH-CAM single point (21 atoms, 18 k-points): 76 s on 16 vCPUs (Intel Xeon).", "Our DFT code, DD-RSH-CAM's screened stand-in single point with band energies (21 atoms, 18 k-points, bands at 2 k-points): 77 s on 16 vCPUs (Intel Xeon).", "Our DFT code, r²SCAN single point (21 atoms, 45 k-points): 14 s on 4 vCPUs (AMD EPYC).", "Our DFT code, HSE06 single point with band energies (21 atoms, 18 k-points, bands at 2 k-points): 75 s on 16 vCPUs (AMD EPYC).", "Our DFT code, r²SCAN single point with band energies (21 atoms, 80 k-points, bands at 4 k-points): 8 s on 16 vCPUs (AMD EPYC).", "Our DFT code, r²SCAN DFPT Γ-point phonons, permittivity and Born charges with their ground state (21 atoms, 45 k-points, further k-points of its own for the field's response): 46 s on 16 vCPUs (AMD EPYC).", "pydefect, finite-size charge corrections, 20 runs: 2 to 3 s each on 4 vCPUs (AMD EPYC), summing to 51 s.", "Its runs, timed or not, include those on the perfect crystal, and the semilocal search for the defect's structures."]}}